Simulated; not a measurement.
{"formula": "Sr3Ga2ZrO8", "space_group": "P-3m1", "property": "refractive index and optical absorption", "method": {"name": "r²SCAN by independent particles, moved to HSE06's gap, without excitons, local fields, phonons or spin–orbit coupling", "program": "dft", "known_error": "In our tests on 54 crystals with direct gaps over 1.2 eV, it missed the refractive index measured below the gap by 3% on average, while Abbe numbers were about a quarter too high, and absorption near the edge was often only half the measured."}, "notes": ["The remaining notes are on the crystal's structure and ground state.", "The gap in r²SCAN is typically 20 to 30% too narrow, by our tests."], "values": {"refractive_index_at_long_wavelengths": 1.86, "electronic_permittivity": 3.46, "refractive_index_at_589_nm": 1.89, "refractive_index_at_589_nm_by_polarisation": {"across c": 1.87, "along c": 1.94}, "birefringence_at_long_wavelengths": 0.069, "birefringence_at_589_nm": 0.072, "abbe_number": 40, "onset_of_direct_absorption_at_1_per_μm_eV": 5.19, "onset_above_band_gap_eV": 0.07, "onset_of_direct_absorption_at_10_per_μm_eV": 6.06, "direct_absorption_at_589_nm_per_μm": 0, "efficiency_of_an_ideal_solar_cell_0.5_μm_thick_by_direct_absorption_percent": 0.0}, "structure": {"cell": {"a": 5.705, "c": 7.162}, "sites": [["Sr", "1a", 0, 0, 0], ["Sr", "2d", "1/3", "2/3", 0.3552], ["Ga", "2d", "1/3", "2/3", 0.7971], ["Zr", "1b", 0, 0, 0.5], ["O", "2d", "1/3", "2/3", 0.042], ["O", "6i", 0.1672, 0.8328, 0.6744]], "relaxed_in": "r²SCAN", "starting_structure": "a calculated one from the Alexandria database"}, "ground_state": {"method": "r²SCAN", "program": "dft", "energy_above_hull_meV_per_atom": 79, "magnetic_order": "none"}, "notes_on_the_results": {"notes": ["Every transition is moved up by 0.92 eV, which makes the least direct gap 5.16 eV, as in HSE06. The band gap in HSE06 is 5.12 eV, and without phonons nothing is absorbed between the two.", "The transition across r²SCAN's least direct gap, at Γ, is allowed: its Kane energy 2|p|²/m is 2.89 eV, as a mean over polarisations (4.3 across c and 0.00 along c). That is summed over the 2 transitions within about 0.03 eV of the lowest.", "Some polarisation reaches 1 per μm at 5.17 eV, and at 5.85 eV all of them do, a spread of 0.68 eV. By axis, it is first reached at 5.17 eV across c and 5.85 eV along c.", "Up to 12 eV, the mean ε₂, smoothed by 0.1 eV, has peaks of 4.6 at 7.1 eV, 5.1 at 8.0 eV, 4.6 at 9.0 eV and 3.1 at 11.6 eV.", "The onsets share the error of HSE06's gap. In our tests on crystals other than halides to which it gave 4 to 6 eV, HSE06 missed 14 measured band gaps by 0.4 eV on average, nearly always too narrow, and 28 edges of absorption by as much, either way."]}, "run_times": {"this_property": ["HSE06 single point with band energies (14 atoms, 36 k-points, bands at 3 k-points): 14 s on 16 vCPUs (AMD EPYC).", "r²SCAN single point with independent-particle optics (14 atoms, 100 k-points, 122 bands, k·p interpolation between the k-points): 46 s on 4 vCPUs (AMD EPYC).", "r²SCAN single point with independent-particle optics (14 atoms, 100 k-points, 1 k-point for the optics, 45 empty bands): 13 s on 4 vCPUs (AMD EPYC).", "Together these used 7.7 vCPU-minutes."]}}